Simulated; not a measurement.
{"formula": "Y5Bi4Te", "space_group": "I4/m", "property": "electric field gradients and quadrupole couplings", "method": {"name": "r²SCAN+rVV10", "program": "dft", "known_error": "In our tests on 74 crystals, 83 quadrupole couplings of various elements lay typically 10% from the measured ones, and within 25% four times in five, though small ones can be far off."}, "notes": ["The gradients are for atoms at rest. Vzz is the tensor's principal value of largest size. A coupling is the size of eQVzz/h, for the isotope's tabulated quadrupole moment Q (Stone, IAEA, INDC(NDS)-0833, 2021, and for Bi arXiv:2503.19488). A site's number counts its element's sites in the structure's order. The gradients are calculated with harder PAW data than usual, which can change the gradients at elements other than Bi by about a tenth.", "Spin–orbit coupling is left out, which can move the gradients at and beside Bi and Te. In our tests it moved some heavy elements' by next to nothing, and Bi's in Bi₂Se₃ by over half."], "caution": "Some of these results are doubtful; see the notes after them.", "values": {"sites": {"Y1": {"Vzz_1e21_V_per_m2": 4.06, "asymmetry": 0.0}, "Y2": {"Vzz_1e21_V_per_m2": 2.01, "asymmetry": 0.03}, "Bi": {"Vzz_1e21_V_per_m2": -2.85, "asymmetry": 0.26, "Vzz_axis": "at right angles to c (towards a neighbouring Y)", "isotope": "209Bi", "quadrupole_coupling_size_MHz": 29.1, "highest_NQR_line_MHz": 4.82}, "Te": {"Vzz_1e21_V_per_m2": -0.56, "asymmetry": 0.0}}}, "structure": {"cell": {"a": 9.906, "c": 6.261}, "sites": [["Y", "2a", 0, 0, 0], ["Y", "8h", 0.1972, 0.3991, 0], ["Bi", "8h", 0.1006, 0.7012, 0], ["Te", "2b", 0, 0, 0.5]], "relaxed_in": "r²SCAN+rVV10", "starting_structure": "a calculated one from the Open Quantum Materials Database"}, "ground_state": {"method": "r²SCAN+rVV10", "program": "dft", "energy_above_hull_meV_per_atom": 1, "magnetic_order": "none"}, "notes_on_the_results": {"notes": ["By Löwdin's projections, Bi's p orbital along the axis of Vzz holds 1.33 electrons, and the two across it 1.33 each on average. These counts move charge from anions to cations, so they compare only between sites with like neighbours, and to about 0.03 electron. In our tests an imbalance of under 0.2 electron followed the gradient poorly.", "At Y1, Y2 and Te, a coarser mesh of k-points may change the gradient by up to a quarter, or by 0.04 × 10²¹ V/m² where it is small."]}, "run_times": {"this_property": ["r²SCAN+rVV10 single point with electric field gradients, 2 runs (10 atoms, 800 eV cutoff): 38 s (640 k-points) and 56 s (1,296 k-points) on 16 vCPUs (AMD EPYC).", "r²SCAN+rVV10 single point (10 atoms, 320 k-points): 12 s on 16 vCPUs (AMD EPYC).", "Together these used 28 vCPU-minutes."]}}